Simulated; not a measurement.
{"formula": "Sc2NiIrGa4", "space_group": "Amm2", "property": "relaxed structure and formation energy", "method": {"name": "r²SCAN", "program": "dft", "known_error": "On alloys and other crystals with few anions or none in our tests, it missed measured formation enthalpies by 0.05 eV per atom and volumes by 1.5% on average. Its competing phases and elements may have used any of our builds. Put on one zero, their energies agreed within 0.13 meV per atom in nine of ten, but about one magnetic run in fifty ended in another state."}, "notes": ["A learned potential took the relaxation's first steps, and DFT finished it. No distortion of lower symmetry was looked for, except any that an order of spins or orbitals brings, so the crystal may be unstable against one.", "The values with spin–orbit coupling rest on a further run, with no atom moved. All the others leave it out.", "The hull is built from a list of measured and predicted phases of these elements, in the same method. Most of those were relaxed by a learned potential and then loosely by DFT, which in a few left the potential's cell as it was.", "In our tests the cohesive energies of 22 transition metals missed by 0.4 eV per atom on average, and a compound carries its elements' errors in proportion.", "The states at the Fermi level are averaged over about 0.1 eV.", "A label such as Sc1 counts that element's sites, in the structure's order.", "The formation energy is relative to hcp Sc (ferromagnetic in r²SCAN, unlike the real metal; the moments lower that metal by about 40 meV per Sc atom), ferromagnetic fcc Ni, fcc Ir and α-Ga.", "Our list of phases has no other structure of this formula, so none was compared."], "values": {"formation_energy_eV_per_atom": -0.738, "energy_above_hull_meV_per_atom": 16, "cohesive_energy_eV_per_atom": 4.64, "band_gap_eV": 0.0, "states_at_fermi_level_per_eV_per_atom": 0.5, "unenhanced_sommerfeld_coefficient_mJ_per_K2_per_mol_of_atoms": 1.18, "density_g_per_cm3": 8.01, "volume_Å3_per_atom": 16.06, "magnetic_order": "none", "formation_energy_with_spin_orbit_eV_per_atom": -0.736, "band_gap_with_spin_orbit_eV": 0.0, "states_at_fermi_level_with_spin_orbit_per_eV_per_atom": 0.5, "dimensions_of_bonding": 3, "is_polar": true, "nearest_neighbours_Å": {"Ni–Ga": 2.44, "Ir–Ga": 2.53, "Sc–Ni": 2.7, "Sc–Ir": 2.75}, "neighbours": {"Sc1": "3 Ni (1 at 2.70 and 2 at 2.92 Å), 10 Ga (4 at 2.85, 2 at 3.04 and 4 at 3.14 Å), 2 Ir at 3.52 Å and 2 Sc at 3.61 Å", "Sc2": "3 Ir (1 at 2.75 and 2 at 2.89 Å), 10 Ga (4 at 2.93, 2 at 3.05 and 4 at 3.22 Å), 2 Ni at 3.50 Å and 2 Sc at 3.61 Å", "Ni": "6 Ga (2 at 2.44 and 4 at 2.49 Å) and 3 Sc (1 at 2.70 and 2 at 2.92 Å)", "Ir": "6 Ga (2 at 2.53 and 4 at 2.55 Å) and 3 Sc (1 at 2.75 and 2 at 2.89 Å)", "Ga1": "2 Ni at 2.49 Å, 4 Ga (1 at 2.51, 1 at 2.69 and 2 at 3.06 Å), 1 Ir at 2.53 Å and 5 Sc (2 at 2.93, 1 at 3.04 and 2 at 3.14 Å)", "Ga2": "1 Ni at 2.44 Å, 2 Ir at 2.55 Å, 4 Ga (1 at 2.69, 1 at 2.75 and 2 at 3.06 Å) and 5 Sc (2 at 2.85, 1 at 3.05 and 2 at 3.22 Å)"}, "shortest_distances_of_other_pairs_Å": {"Ni–Ir": 3.96}, "lowest_mixture_of_other_formulas": [{"formula": "Sc6Ir5Ga7", "space_group": "P6_3/mcm", "share_of_atoms": 0.333, "formation_energy_eV_per_atom": -0.943, "structure_is_from": "OQMD"}, {"formula": "Sc3IrGa5", "space_group": "P-62m", "share_of_atoms": 0.292, "formation_energy_eV_per_atom": -0.812, "structure_is_by_analogy": true}, {"formula": "Ni2Ga3", "space_group": "P-3m1", "share_of_atoms": 0.208, "formation_energy_eV_per_atom": -0.426, "structure_is_from": "the Materials Project"}, {"formula": "ScNiGa2", "space_group": "Cmcm", "share_of_atoms": 0.167, "formation_energy_eV_per_atom": -0.686, "structure_is_from": "the Materials Project"}], "energy_above_that_mixture_meV_per_atom": 16}, "structure": {"cell": {"a": 6.573, "b": 4.076, "c": 9.594}, "sites": [["Sc", "2a", 0, 0, 0], ["Sc", "2b", 0.5, 0, 0.1559], ["Ni", "2a", 0, 0, 0.2818], ["Ir", "2b", 0.5, 0, 0.8689], ["Ga", "4c", 0.1912, 0, 0.7114], ["Ga", "4c", 0.2907, 0, 0.4398]], "relaxed_in": "r²SCAN", "before_relaxation": {"source": "a calculated one from the Open Quantum Materials Database", "space_group": "Amm2", "cell": {"a": 6.59, "b": 4.116, "c": 9.68}, "sites": [["Sc", "2a", 0, 0, 0], ["Sc", "2b", 0.5, 0, 0.156], ["Ni", "2a", 0, 0, 0.2816], ["Ir", "2b", 0.5, 0, 0.8707], ["Ga", "4c", 0.1928, 0, 0.7111], ["Ga", "4c", 0.2904, 0, 0.4416]]}}, "notes_on_the_results": {"notes": ["No lower state came from starting with parallel or opposed spins."]}, "run_times": {"relaxation_and_ground_state": ["The learned potential PET-OMat, first guess at the structure, which DFT may not use (8 atoms): 13 s on 4 vCPUs (AMD EPYC).", "r²SCAN single point (8 atoms, 72 k-points, spin-polarised): 10 s on 4 vCPUs (AMD EPYC).", "r²SCAN relaxation (8 atoms, 288 k-points, 5 steps): 15 s on 16 vCPUs (AMD EPYC).", "r²SCAN single point, 7 runs (8 atoms): from 11 s (288 k-points, light settings) to 27 s (800 k-points) on 4 vCPUs (AMD EPYC), summing to 2.3 min.", "r²SCAN single point, 4 runs (16 atoms, spin-polarised, light settings): from 16 s (120 k-points) to 29 s (144 k-points) on 16 vCPUs (AMD EPYC), summing to 94 s.", "r²SCAN single point with band energies (8 atoms, 320 k-points, bands at 295 k-points): 14 s on 16 vCPUs (AMD EPYC).", "r²SCAN single point with density of states (8 atoms, 162 k-points, 1,296-point k-mesh for the density of states): 28 s on 4 vCPUs (AMD EPYC).", "r²SCAN+SOC single point with density of states (8 atoms, 162 k-points, 1,296-point k-mesh for the density of states): 27 s on 16 vCPUs (AMD EPYC).", "Together these used 52 vCPU-minutes."]}}